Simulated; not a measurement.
{"formula": "ScCuZn3", "space_group": "P2_1/m", "property": "orbital make-up of the electronic states", "method": {"name": "r²SCAN, with Löwdin's projections of the states", "program": "our DFT code", "known_error": "In our tests on 61 crystals, our DFT code and VASP agreed within 0.05 eV on a centre and 1 point on a share nine times in ten, but another choice of orbitals often changes a share by 10 to 60% of itself, and typically moves a centre by 0.1 eV, or by 0.3 for an early metal's d and 0.7 for a metal's p."}, "notes": ["Our DFT code projects the states on free atoms' orbitals, made orthogonal by Löwdin's method, and our own script averages over energy, so counts and shares are approximate.", "A shell's centre is the mean energy of the middle 80% of its filled states, over all its element's atoms, and its marks are the means around their 10% and 90% points. Its count includes its share of the bonds, so a formally empty shell has one too.", "In our tests against measurement (in arXiv:1505.05245 and arXiv:2007.11150), r²SCAN put the d states of Zn and Cd 1.6 to 3.2 eV too high.", "Energies are from the Fermi level, and states are counted down to −12 eV, or −17 for Sc 3d and Zn 3d. A shell may have gaps between its marks, so its centre is a mean and needn't be a level. Weight in a distant band can pull a mark far out, and the centre too.", "Densities of states are of both spins, and are converged to about 5%, except beside narrow peaks and in dips. Those at the Fermi level are averaged over about 0.1 eV, so beside a steep edge they take in its tail.", "The d shell of Sc is wide enough to take in part of the neighbours' states, so its weight in the filled states and at the Fermi level can be too high."], "caution": "Some of these results are doubtful; see the notes after them.", "values": {"filled_shells": {"Sc 3d": {"electrons_per_atom": 2.1, "centre_eV": -2.0, "lower_mark_eV": -5.6, "upper_mark_eV": -0.3}, "Cu 3d": {"electrons_per_atom": 9.7, "centre_eV": -3.69, "lower_mark_eV": -4.4, "upper_mark_eV": -3.0}, "Zn 3d": {"electrons_per_atom": 10.0, "centre_eV": -7.62, "lower_mark_eV": -8.2, "upper_mark_eV": -7.1}}, "states_at_the_fermi_level_per_eV_per_atom": 0.41, "mean_states_per_eV_per_atom_in_ranges_from_the_fermi_level": {"−1.5 to 0 eV": 0.4, "−0.3 to 0 eV": 0.39, "0 to 0.3 eV": 0.43, "0 to 1.5 eV": 0.5}, "shares_at_the_fermi_level_percent": {"Sc 3d": 40, "Cu 3d": 3, "Zn 3d": 1, "the rest": 55}, "states_at_the_fermi_level_per_eV_per_atom_of_its_element": {"Sc 3d": 0.82, "Cu 3d": 0.062, "Zn 3d": 0.009}}, "structure": {"cell": {"a": 5.005, "b": 5.102, "c": 6.526, "beta": 112}, "sites": [["Sc", "2e", 0.2124, 0.25, 0.1361], ["Cu", "2e", 0.624, 0.25, 0.9649], ["Zn", "2e", 0.681, 0.25, 0.6136], ["Zn", "4f", 0.21, 0.0041, 0.6871]], "relaxed_in": "r²SCAN", "starting_structure": "a calculated one from the Alexandria database"}, "ground_state": {"method": "r²SCAN", "program": "our DFT code", "energy_above_hull_meV_per_atom": 74, "magnetic_order": "none"}, "notes_on_the_results": {"notes": ["Within 1.5 eV of the Fermi level the density of states, per eV and atom and averaged over about 0.1 eV, is highest (0.64) at +0.75 eV. Within 1.5 eV of the Fermi level it is lowest (0.37) at +1.20 eV.", "The rest of the states lies in shells that aren't named, such as most elements' outer s, or in no orbital, as between the atoms. At the Fermi level it is so large that the named shells are a poor description. Most metals' empty p shells aren't projected on, so their neighbours' counts and shares take in part of that weight."]}, "run_times": {"this_property": ["Our DFT code, r²SCAN single point with density of states (10 atoms, 336 k-points, 2,002-point k-mesh for the density of states): 34 s on 16 vCPUs (AMD EPYC)."]}}